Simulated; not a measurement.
{"formula": "LaMg5Ni", "space_group": "Cmcm", "property": "electric field gradients and quadrupole couplings", "method": {"name": "r²SCAN", "program": "our DFT code", "known_error": "In our tests on 74 crystals, 83 quadrupole couplings of various elements lay typically 10% from the measured ones, and within 25% four times in five, though small ones can be far off."}, "notes": ["The gradients are for atoms at rest. Vzz is the tensor's principal value of largest size. A coupling is the size of eQVzz/h, for the isotope's tabulated quadrupole moment Q (Stone, IAEA, INDC(NDS)-0833, 2021). A site's number counts its element's sites in the structure's order.", "The gradient at Ni is less sure than the known error says. In our repeats of gradients over 0.3 × 10²¹ V/m² that passed our other checks, our DFT code's and VASP's sizes differed by over a quarter at 17 of 48 sites of Ni and 12 of 44 of Ir, against 4% of all others."], "caution": "Some of these results are doubtful; see the notes after them.", "structure": {"cell": {"a": 4.626, "b": 9.94, "c": 13.598}, "sites": [["La", "4c", 0, 0.1087, 0.25], ["Mg", "4a", 0, 0, 0], ["Mg", "8f", 0, 0.2871, 0.5758], ["Mg", "8f", 0, 0.4059, 0.1392], ["Ni", "4c", 0, 0.8428, 0.25]], "relaxed_in": "r²SCAN", "starting_structure": "a guess, made by putting other elements into another crystal's structure, and relaxing or resizing it with learned potentials"}, "values": {"sites": {"La": {"Vzz_1e21_V_per_m2": -8.2, "asymmetry": 0.38, "Vzz_axis": "along a", "isotope": "139La", "quadrupole_coupling_size_MHz": 40.9, "highest_NQR_line_MHz": 8.63}, "Mg1": {"Vzz_1e21_V_per_m2": 0.38, "asymmetry": 0.6, "isotope": "25Mg", "quadrupole_coupling_size_MHz": 1.83, "highest_NQR_line_MHz": 0.517}, "Mg2": {"Vzz_1e21_V_per_m2": -0.54, "asymmetry": 0.25, "isotope": "25Mg", "quadrupole_coupling_size_MHz": 2.58, "highest_NQR_line_MHz": 0.764}, "Mg3": {"Vzz_1e21_V_per_m2": -0.94, "asymmetry": 0.35, "isotope": "25Mg", "quadrupole_coupling_size_MHz": 4.52, "highest_NQR_line_MHz": 1.33}, "Ni": {"Vzz_1e21_V_per_m2": 6.65, "asymmetry": 0.31, "isotope": "61Ni", "quadrupole_coupling_size_MHz": 26.1, "highest_NQR_line_MHz": 13.2}}}, "ground_state": {"method": "r²SCAN", "program": "our DFT code", "energy_above_hull_meV_per_atom": 7, "magnetic_order": "none"}, "notes_on_the_results": {"notes": ["At Mg1, Mg2, Mg3 and Ni, a coarser mesh of k-points may change the gradient by up to a quarter, or by 0.04 × 10²¹ V/m² where it is small."]}, "run_times": {"this_property": ["Our DFT code, r²SCAN single point with electric field gradients, 2 runs (14 atoms): 15 s (288 k-points) and 31 s (768 k-points) on 16 vCPUs (AMD EPYC)."]}}